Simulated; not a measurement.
{"formula": "Cs2SeI", "space_group": "I4/mmm", "property": "Bader charges", "method": {"name": "r²SCAN+rVV10, with Bader's analysis of the density", "program": "our DFT code", "known_error": "In our tests on over 100 crystals, our DFT code's and VASP's mean charges of an element differed by 0.01 e in the median, and by about 0.3 e at most, in perchlorates, where our DFT code's match a calculation with all the electrons."}, "notes": ["A Bader charge is not an oxidation state: in a salt it's usually smaller, and in an alloy it also counts how the atoms share the space.", "Our own script averages the atoms' charges, and gives any maximum of the density on a bond between two like atoms of a non-metal or metalloid to those atoms.", "The values leave out spin–orbit coupling.", "The remaining notes are on the crystal's structure and ground state.", "The gap in r²SCAN+rVV10 is typically 20 to 30% too narrow, by our tests.", "With spin–orbit coupling a gap in r²SCAN+rVV10 is usually too narrow, so it needn't be nearer the real one than the gap without."], "structure": {"cell": {"a": 9.14, "c": 8.308}, "sites": [["Cs", "8h", 0.2607, 0.2607, 0], ["Se", "4e", 0, 0, 0.1458], ["I", "4d", 0, 0.5, 0.25]], "relaxed_in": "r²SCAN+rVV10", "starting_structure": "a calculated one from the Alexandria database"}, "values": {"mean_charges_e": {"Cs": 0.79, "Se": -0.78, "I": -0.8}, "mean_basin_volumes_Å3": {"Cs": 39.1, "Se": 42.7, "I": 51.1}}, "ground_state": {"method": "r²SCAN+rVV10", "program": "our DFT code", "energy_above_hull_meV_per_atom": 54, "magnetic_order": "none"}, "run_times": {"this_property": ["Our DFT code, r²SCAN+rVV10 single point with Bader charges (8 atoms, 5×5×5 k-mesh): 12 s on 4 vCPUs (AMD EPYC)."]}}